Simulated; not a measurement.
{"material": "amorphous SiO₂/largely crystalline HfO₂ with an oxide layer of 75% Lu and 25% Dy", "family": "dipole layers between amorphous silica and largely crystalline hafnia", "design": {"dopant": "Dy", "codopant": "Lu", "share": 75}, "added_cations_1e14_per_cm2": {"Dy": 1.81, "Lu": 5.44}, "method": "Learned potentials made this structure. NEP89 quenched the two films, and PET-MAD relaxed them, and then, with every mass set to 25 u, melted the middle of the stack at 5000 K, held it at 3200 K for 4.5 ps, cooled it to 1400 K in 9 ps and then to 100 K, and relaxed it. r²SCAN in our DFT code at 500 eV (PAW, Γ point, dipole correction) then relaxed it for up to 12 steps, towards 0.12 eV/Å. Atoms tagged 0 stayed where the potentials put them, and those tagged 2 moved as one body. The undoped stacks' and crystalline oxides' values were calculated beforehand in our DFT code, with the same PAW files. A threshold shift is the vacuum step of a blank, which is the same stack with a layer of HfO₂, less this stack's. The learned potential is poor for open 4f shells, so it melted Y in place of Dy, and only the DFT relaxation tells the two apart. There Dy is trivalent, with its 4f electrons held in the core, so their levels are left out of the gap.", "check_against_measurements": "This method missed its check: for six elements, differences between mean shifts were 0.32 V off, where 0.25 was allowed and predicting no change gives 0.44. That supports a large change's direction, and not its size. The other quantities are unchecked. Measured with Dy alone, in other stacks: about −0.25 V from a 1 nm cap, of which an unknown share reached the interface (Van Elshocht et al., Journal of Vacuum Science and Technology B 27, 209, 2009). No measured shift was compared for Lu.", "limits": "There is no silicon channel, gate metal or fixed charge, and the layer was put at the interface by hand. The potentials have no explicit long-range electrostatics. PET-MAD's energies favour large dipoles more than r²SCAN's do, so it probably exaggerates differences between layers. The slab's free faces can set its gap. The melt's height is fixed by an assumed volume for each oxide, which the added thickness mostly repeats.", "note": "This is one small glass. Its step scatters from glass to glass by 0.6 to 1.2 V, depending on the layer, so only the mean of many is a prediction. A state's shares are as our DFT code divides it among the atoms, and another division would give other shares.", "caution": "Some of these results are doubtful; see the notes after them.", "zero_of_the_shifts": "The blank only adds HfO₂ to HfO₂, which should shift nothing, yet its vacuum step lies 0.26 ± 0.05 V from that of the stack with no layer, for an unknown cause. So the zero of these shifts is unsure by about that much, and those from the blank were mostly more negative than the measured ones.", "threshold_shift_of_all_cells_V": {"mean": -0.384, "standard_error": 0.072, "cells": 127, "mean_from_the_stack_with_no_layer": -0.117}, "r2SCAN": {"vacuum_step_hafnia_less_silica_eV": -1.274, "slab_gap_eV": 4.158, "highest_filled_state_shares": {"Si": 0.0, "O": 0.94, "Hf": 0.03, "Lu": 0.03, "Dy": 0.0}, "lowest_empty_state_shares": {"Si": 0.0, "O": 0.39, "Hf": 0.61, "Lu": 0.0, "Dy": 0.0}, "threshold_shift_V": -0.206, "largest_force_left_eV_per_angstrom": 0.22, "dopants": {"Dy": {"effective_coordination_number": 6.19, "oxygen_bond_angstrom": 2.276, "share_of_its_oxygens_on_Si": 0.42, "share_of_its_oxygens_on_Hf": 1.0}, "Lu": {"effective_coordination_number": 5.21, "oxygen_bond_angstrom": 2.193, "share_of_its_oxygens_on_Si": 0.5, "share_of_its_oxygens_on_Hf": 0.59}}, "Si_O_Si_bridges": 38, "oxygens_on_one_Si": 20, "O_O_bonds": 0}, "structure_from_the_learned_potentials": {"cell_angstrom": [10.5, 10.5, 29.0], "elements": "Si O Si O O O O O O Si O O Si O O O Si O O O Si O O O Si O O O O O Si O Si Si Si Si Si Si O O O O O Si Si O O O Si O O Si O Si Si O O Si O Si O O O O Si O O O O O Si O O Hf O O O O O O O O Hf Hf O Hf O O Hf O O O O O O O O O Hf Hf Hf Hf Hf Hf Hf O Hf O O O O O Hf Hf Hf Hf O O O Hf O O O Hf O O O Hf O O O O O Hf Hf O O O O Hf O Hf O O O O Lu O O O O Lu Lu Dy Lu O O O Dy O Lu O O Lu", "tags": "00101001100001000111111100000101000011100011011011010110011001000110111021122122111211212121211222121211122111121121221122221122221212211212122111111111111111111111", "positions_angstrom": [[4.132, 8.754, 5.968], [2.688, 8.373, 5.266], [9.443, 10.446, 12.57], [7.721, 10.191, 6.329], [9.056, 8.889, 12.225], [3.812, 10.216, 6.576], [1.936, 1.716, 6.086], [2.015, 3.434, 10.065], [2.371, 2.179, 13.136], [5.612, 3.394, 6.68], [0.353, 2.418, 8.176], [10.269, 0.332, 6.682], [8.254, 7.881, 8.503], [9.374, 2.978, 10.32], [8.756, 3.938, 7.938], [3.432, 5.638, 8.386], [9.342, 2.672, 8.77], [2.256, 0.91, 10.77], [0.341, 4.635, 11.828], [3.598, 1.134, 15.968], [2.608, 7.146, 11.976], [5.687, 4.782, 10.723], [8.084, 3.25, 12.598], [1.311, 5.951, 9.672], [0.407, 1.832, 6.638], [3.043, 1.366, 8.356], [9.001, 9.326, 8.486], [4.945, 4.82, 6.256], [0.233, 7.231, 5.588], [1.312, 7.613, 12.886], [9.237, 6.753, 6.026], [2.929, 7.723, 10.399], [8.638, 3.799, 6.312], [2.546, 6.866, 9.011], [3.883, 5.871, 6.831], [1.753, 7.31, 6.113], [0.735, 7.661, 14.499], [10.014, 2.896, 16.388], [4.348, 2.485, 10.347], [9.83, 2.774, 5.811], [2.514, 5.866, 5.936], [5.71, 3.415, 8.284], [2.764, 6.528, 18.092], [4.318, 10.338, 16.627], [7.04, 8.724, 6.11], [5.687, 1.378, 19.728], [0.553, 0.17, 12.584], [8.46, 1.379, 8.292], [1.553, 4.797, 10.809], [8.636, 0.831, 11.485], [4.424, 7.41, 6.856], [7.996, 7.808, 11.635], [5.634, 8.903, 5.306], [5.636, 3.388, 9.928], [8.194, 2.372, 11.254], [9.16, 6.843, 7.649], [8.917, 5.226, 5.598], [2.878, 2.076, 9.828], [8.154, 7.452, 10.051], [3.354, 1.25, 6.787], [6.888, 8.104, 7.632], [10.018, 6.531, 14.58], [7.098, 3.296, 6.015], [4.581, 2.198, 6.276], [8.854, 0.055, 7.442], [3.31, 10.392, 13.041], [9.417, 3.348, 14.967], [1.863, 7.658, 7.733], [6.841, 2.406, 10.417], [3.914, 7.478, 12.898], [2.064, 0.76, 12.373], [8.114, 7.74, 5.363], [9.265, 1.477, 23.68], [4.069, 1.769, 14.127], [2.806, 4.947, 20.136], [6.456, 1.474, 23.73], [9.266, 4.979, 23.677], [7.62, 8.861, 15.798], [1.526, 3.225, 21.918], [4.021, 8.475, 23.681], [3.885, 5.133, 15.467], [10.464, 5.328, 19.016], [1.78, 4.694, 18.371], [0.06, 10.224, 23.306], [5.629, 0.021, 17.589], [4.57, 3.203, 19.584], [4.016, 1.482, 23.676], [3.221, 10.034, 17.824], [7.893, 1.476, 22.207], [5.32, 3.112, 14.868], [4.057, 6.724, 21.721], [4.522, 9.171, 15.553], [9.272, 8.477, 23.68], [8.238, 6.879, 17.655], [0.66, 10.45, 18.707], [4.013, 4.979, 23.681], [6.455, 4.975, 23.731], [4.051, 3.232, 21.721], [4.115, 7.028, 15.383], [5.31, 6.726, 23.307], [5.538, 4.516, 16.416], [2.645, 4.977, 22.205], [7.187, 1.536, 18.146], [9.004, 6.671, 19.482], [4.173, 6.662, 19.607], [6.776, 3.226, 21.917], [0.063, 6.726, 23.302], [0.019, 9.003, 15.14], [10.428, 8.127, 19.422], [8.473, 1.54, 19.888], [8.922, 3.014, 17.693], [9.302, 3.224, 21.723], [9.062, 10.267, 15.852], [9.513, 3.437, 19.614], [7.893, 4.976, 22.206], [4.355, 10.265, 19.668], [9.305, 10.224, 21.723], [1.206, 4.976, 23.728], [2.856, 8.548, 20.078], [9.508, 9.974, 19.637], [1.206, 1.475, 23.734], [6.462, 8.477, 23.732], [6.779, 10.225, 21.914], [5.305, 3.226, 23.304], [5.313, 5.08, 19.521], [5.995, 3.13, 17.866], [6.781, 6.727, 21.92], [5.313, 10.224, 23.305], [1.529, 10.226, 21.918], [4.056, 10.222, 21.724], [7.99, 8.47, 20.035], [9.306, 6.727, 21.72], [2.737, 5.521, 11.759], [2.648, 8.477, 22.207], [2.642, 1.476, 22.207], [5.88, 7.125, 14.292], [7.622, 1.283, 16.19], [1.532, 6.728, 21.912], [5.771, 0.842, 13.645], [0.056, 3.224, 23.307], [3.09, 1.386, 19.952], [7.898, 8.476, 22.208], [1.212, 8.474, 23.73], [5.272, 8.388, 19.33], [2.057, 7.46, 15.448], [3.337, 3.362, 18.021], [7.329, 2.383, 14.446], [8.006, 6.392, 12.493], [8.786, 0.449, 13.971], [7.193, 4.766, 15.397], [5.486, 6.66, 16.906], [5.228, 9.286, 13.361], [9.494, 4.818, 13.284], [1.845, 1.57, 17.862], [7.878, 6.795, 15.413], [8.374, 10.16, 17.99], [0.896, 3.679, 16.769], [0.87, 2.94, 19.281], [1.649, 8.46, 18.237], [10.47, 1.311, 16.412], [6.834, 8.486, 17.855], [8.154, 4.916, 20.118], [6.427, 8.262, 11.826], [5.728, 6.198, 12.286]]}, "structure_after_r2SCAN": {"cell_angstrom": [10.5, 10.5, 29.0], "elements": "Si O Si O O O O O O Si O O Si O O O Si O O O Si O O O Si O O O O O Si O Si Si Si Si Si Si O O O O O Si Si O O O Si O O Si O Si Si O O Si O Si O O O O Si O O O O O Si O O Hf O O O O O O O O Hf Hf O Hf O O Hf O O O O O O O O O Hf Hf Hf Hf Hf Hf Hf O Hf O O O O O Hf Hf Hf Hf O O O Hf O O O Hf O O O Hf O O O O O Hf Hf O O O O Hf O Hf O O O O Lu O O O O Lu Lu Dy Lu O O O Dy O Lu O O Lu", "tags": "00101001100001000111111100000101000011100011011011010110011001000110111021122122111211212121211222121211122111121121221122221122221212211212122111111111111111111111", "positions_angstrom": [[4.132, 8.754, 5.968], [2.688, 8.373, 5.266], [9.491, 10.195, 12.358], [7.721, 10.191, 6.329], [9.239, 8.621, 12.005], [3.812, 10.216, 6.576], [1.936, 1.716, 6.086], [2.175, 3.484, 9.844], [2.29, 2.02, 13.127], [5.612, 3.394, 6.68], [0.353, 2.418, 8.176], [10.269, 0.332, 6.682], [8.254, 7.881, 8.503], [9.293, 2.944, 10.328], [8.756, 3.938, 7.938], [3.432, 5.638, 8.386], [9.342, 2.672, 8.77], [2.094, 0.959, 10.68], [0.595, 4.409, 11.756], [3.779, 0.699, 15.687], [2.742, 7.048, 11.887], [5.82, 4.514, 10.72], [8.004, 2.944, 12.519], [1.329, 5.977, 9.711], [0.407, 1.832, 6.638], [3.043, 1.366, 8.356], [9.001, 9.326, 8.486], [4.945, 4.82, 6.256], [0.233, 7.231, 5.588], [1.412, 7.381, 12.762], [9.237, 6.753, 6.026], [3.019, 7.715, 10.358], [8.638, 3.799, 6.312], [2.546, 6.866, 9.011], [3.883, 5.871, 6.831], [1.753, 7.31, 6.113], [0.812, 7.281, 14.332], [10.162, 2.381, 16.036], [4.364, 2.316, 10.388], [9.83, 2.774, 5.811], [2.514, 5.866, 5.936], [5.71, 3.415, 8.284], [2.805, 6.067, 17.835], [4.493, 9.87, 16.273], [7.04, 8.724, 6.11], [5.866, 0.792, 19.438], [0.579, -0.048, 12.487], [8.46, 1.379, 8.292], [1.722, 4.747, 10.715], [8.756, 0.603, 11.239], [4.424, 7.41, 6.856], [8.093, 7.57, 11.594], [5.634, 8.903, 5.306], [5.672, 3.162, 9.9], [8.158, 2.105, 11.159], [9.16, 6.843, 7.649], [8.917, 5.226, 5.598], [2.887, 2.045, 9.801], [8.102, 7.308, 9.989], [3.354, 1.25, 6.787], [6.888, 8.104, 7.632], [10.182, 6.074, 14.381], [7.098, 3.296, 6.015], [4.581, 2.198, 6.276], [8.854, 0.055, 7.442], [3.315, 10.273, 12.754], [9.504, 2.966, 14.693], [1.863, 7.658, 7.733], [6.818, 2.081, 10.296], [4.04, 7.358, 12.817], [2.018, 0.66, 12.268], [8.114, 7.74, 5.363], [9.516, 0.907, 23.267], [4.092, 1.673, 13.977], [3.094, 4.339, 19.708], [6.708, 0.905, 23.317], [9.517, 4.409, 23.265], [7.678, 8.296, 15.477], [1.778, 2.656, 21.506], [4.273, 7.906, 23.268], [3.76, 4.802, 15.7], [10.678, 4.765, 18.573], [2.021, 4.167, 17.909], [0.312, 9.654, 22.894], [5.763, -0.547, 17.297], [4.684, 2.578, 19.195], [4.268, 0.912, 23.263], [3.373, 9.475, 17.403], [8.145, 0.907, 21.794], [5.26, 2.967, 14.801], [4.309, 6.155, 21.308], [4.715, 8.786, 15.116], [9.523, 7.908, 23.268], [8.376, 6.36, 17.32], [0.836, 9.943, 18.319], [4.265, 4.41, 23.269], [6.706, 4.405, 23.319], [4.302, 2.663, 21.308], [4.185, 6.615, 15.231], [5.562, 6.156, 22.894], [5.534, 4.188, 16.535], [2.896, 4.407, 21.792], [7.335, 0.988, 17.883], [9.246, 6.102, 19.082], [4.342, 6.216, 19.138], [7.028, 2.656, 21.505], [0.314, 6.156, 22.89], [0.06, 8.58, 14.946], [10.622, 7.592, 18.981], [8.69, 0.982, 19.551], [9.095, 2.459, 17.351], [9.554, 2.655, 21.311], [9.037, 9.801, 15.531], [9.758, 2.891, 19.219], [8.144, 4.407, 21.794], [4.511, 9.683, 19.272], [9.556, 9.655, 21.31], [1.458, 4.407, 23.316], [3.049, 8.026, 19.64], [9.716, 9.43, 19.246], [1.457, 0.905, 23.321], [6.714, 7.908, 23.32], [7.031, 9.655, 21.502], [5.557, 2.657, 22.892], [5.406, 4.557, 18.689], [6.106, 2.49, 17.574], [7.032, 6.158, 21.508], [5.564, 9.655, 22.892], [1.781, 9.657, 21.506], [4.307, 9.653, 21.311], [8.223, 7.908, 19.648], [9.557, 6.158, 21.308], [2.963, 5.437, 11.608], [2.9, 7.908, 21.794], [2.894, 0.907, 21.795], [5.874, 6.108, 14.228], [7.618, 0.787, 15.904], [1.784, 6.158, 21.5], [5.769, 0.799, 13.401], [0.308, 2.655, 22.894], [3.282, 0.869, 19.546], [8.149, 7.907, 21.795], [1.464, 7.905, 23.317], [5.531, 7.904, 19.194], [2.119, 7.13, 15.318], [3.516, 2.765, 17.597], [7.3, 2.26, 14.455], [8.132, 6.139, 12.416], [8.722, 0.082, 13.711], [7.295, 4.271, 15.621], [5.396, 6.514, 16.883], [5.196, 9.295, 13.045], [9.6, 4.425, 13.034], [1.991, 1.039, 17.428], [8.0, 6.238, 15.146], [8.526, 9.648, 17.637], [1.084, 3.104, 16.371], [1.107, 2.422, 18.877], [1.761, 7.959, 17.712], [10.554, 0.79, 16.003], [7.005, 7.973, 17.63], [8.369, 4.358, 19.715], [6.563, 8.069, 11.904], [5.749, 5.993, 12.149]]}, "notes_on_the_results": {"known_limit": "Where our DFT code holds a lanthanide's 4f shell in the core, it uses pslibrary's PAW files with an added f projector. That projector was set by agreement with VASP, so a repeat in VASP isn't wholly independent. "}, "run_times": ["melt and quench of 2 cells with the learned potential PET-MAD, 64 runs (164 atoms): 2,667 to 5,602 s each on 4 vCPUs (AMD EPYC, Intel Xeon).", "r²SCAN relaxation in our DFT code, 127 runs (164 atoms): 112 to 2,844 s each on 16 vCPUs (AMD EPYC, Intel Xeon).", "HSE06 single point in our DFT code, 4 runs (164 atoms): 563 to 2,771 s each on 16 vCPUs (AMD EPYC, Intel Xeon)."]}